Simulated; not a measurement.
{"property": "capture of carriers at a defect's level", "host": "crystalline InGaZnO₄, with Ga and Zn ordered in rows", "formula": "InGaZnO4", "space_group": "P2/m", "defect": "Hf on a site of In next to an interstitial O", "symbol": "Hf_In–O_i", "level": "(+1/0)", "lies_on": "site 2 of In's 2 kinds (6 O at a mean 2.19 Å in the crystal)", "method": "Every value is calculated by DFT, and not measured, in our plane-wave PAW DFT code. Each is under its method's name: the screened hybrid HSE06; DD-r²SCAN, which is r²SCAN with a share of 1/ε∞ = 0.247 of unscreened exact exchange; the middle-range hybrid HISS; or plain r²SCAN, whose gap is too narrow. The cell has 168 sites, on r²SCAN's lattice, with one mean-value k-point and smooth cutoffs centred on 510 eV (HSE06 and HISS) and 540 eV (DD-r²SCAN and r²SCAN). Each charge's start came from a search of many sites, shapes and spins in r²SCAN and HSE06, on an earlier build. HSE06 relaxed those starts. To find two states that a downhill path joins, one charge's structure is then given the other charge and relaxed. Each method relaxed both states at those spins, and followed each along the line through the minima, with closed shells kept unpolarised. Lower electronic states were searched for at both minima's structures, and not at the other points. The points take a looser SCF tolerance than the default, which moved a test's energy by under 0.2 meV. Where the carrier leaves its orbital on the defect, the difference of the two curves is extended as a straight line. Levels have Kumagai and Oba's correction (Phys. Rev. B 89, 195205), and count from that method's own band edges. The ions beyond the cell are added, as a second vibration that a point charge displaces, to the relaxation energies, Huang–Rhys factors, light, barriers and cross-sections. Cross-sections follow Alkauskas, Yan and Van de Walle (Phys. Rev. B 90, 075202), on each method's anharmonic curves. All take HSE06's electron–phonon coupling with the bands within 26 meV of the edge, uncorrected for the cell's charge, and a point charge's Sommerfeld factor at HSE06's harmonic mean mass. That analysis is by our own code. There is no spin–orbit coupling, dispersion term, vibrational entropy or narrowing of the gap by vibrations.", "lab_check": {"result": "This kind missed most of the marks that were set before it was compared with measurements. Only its levels passed. The figures are HSE06's, mostly for Si, Ge and GaN, and no gate oxide or silicon nitride was checked.", "levels": "Passed in HSE06 and DD-r²SCAN, and missed in the other two. 55 of 57 were found, and missed by 0.13 eV on average (10% of the gap), and by up to 0.67. DD-r²SCAN's missed by 0.13, HISS's by 0.18 and r²SCAN's by 0.28. Differences within a host missed by 0.14 eV, which is 90% of their mean size, though those over 0.2 eV had the right sign in 93% of pairs. The only three in oxides (Ga₂O₃ and ZnO) were all about 0.4 eV too shallow (34 to 71% of their depth). HSE06's gaps of GaN and AlN are 8% too narrow, and the other hybrids' 5 to 16% too wide. Oxides' gaps may be further off.", "relaxation_energies": "Missed. 20 were too large by 0.17 eV on average (53% of the measured mean), as an offset and not a factor, and the other hybrids' were larger still. In GaN about 0.07 eV of that comes from how the measured ones are defined. Changes within a host were good to 28%, and those over 0.1 eV had the right sign in 96% of pairs. Ten phonon energies were 37% too low, largely as they leave out the ions beyond the cell.", "light": "Missed. All 16 energies were too low, by 0.45 eV on average (17%; DD-r²SCAN's missed by 12% and HISS's by 11%) and by up to 1.3 in ZnO, though changes over 0.2 eV within a host all had the right sign. Ten widths in GaN were within 11% on average, but their order was unreliable.", "cross_sections": "Missed badly. 30 of 44 got a value. The 16 that release under three times their relaxation energy were off by a median factor of 10, and by up to 10⁵. The other 14 were off by a median factor of about 6,000, and by up to 10¹⁰ or more, nearly all too low, as were all 7 at attractive centres.", "barriers": "Missed. The cross-sections' own had a value for only 11, which missed by 0.02 eV on average, or as much as their size. Of the 16 classical barriers on the curves, 8 were under 0.1 eV, and the rest were 0.12 to 2.3 eV. So a high barrier or a small cross-section here doesn't show that the real capture is slow."}, "known_error": "A random sample, of 69 levels of 25 defects, was repeated in HSE06 in a cell about twice as large, at one k-point. In gaps over 2 eV the levels moved by 0.3% of the gap on average, the relaxation energies by 1.5% of their mean and the barriers by 5% of theirs. In narrower gaps those were 1.3%, 7% and 27%, the last mostly in a few cases. Cross-sections typically moved under twofold, but at worst by over 10⁵ (in Ge). By the later, fuller set of those repeats, about one in nine distances between the minima, and one in seven Huang–Rhys factors, moved by 10% or more. Searching 26 crossings in all coordinates changed their barriers by about 20% of their mean, and lowered 5 by over 0.1 eV. In a small cell, VASP's HSE06 repeated 172 sums of the two relaxation energies to 0.3% of their mean in the wider gaps, and to 0.5% in the narrower. In one more it ended in another electronic state, and was 55% higher. A barrier that rests on an extended curve is rough. Searching 61 defects again, with three times the random moves, found a lower state at 7 of their 183 stable charges (4%).", "definitions": "Q is the mass-weighted distance along the straight line from the higher charge's minimum (x = 0) to the lower's (x = 1). A charge's relaxation energy is its energy at the other's structure above its own minimum. Its phonon energy is from the cell's curvature along Q about that minimum, and its Huang–Rhys factor counts the phonons in its relaxation. A barrier on the curves is the least classical energy at which the two states meet, with the carrier at its band's edge. Tunnelling or a crossing off the line can make a real activation energy far lower, and a repulsive centre's field adds to it. Marcus's is (released − λ)²/4λ, for the mean relaxation energy λ, where the two are within twofold. A capture is inverted if it releases more than the final charge's relaxation energy. Light's energies are vertical ones, between the level and that band's edge. They're given where they lie in the gap and both charges keep the carrier on the defect, and don't show that it glows. A width is at half height, for a Gaussian. It takes one vibration along the line for all those in the cell, and so is narrower than they would give wherever soft and stiff ones both take part. A cross-section is for direct capture by many phonons alone, into one final structure, and is the coefficient over √(3kT/m), with the density-of-states mass. It leaves out capture through excited or hydrogen-like states, other vibrations, Auger capture and light, so a real one can be far larger. The carrier is taken to be in its band, though many oxides trap holes by themselves. A host's atom between the sites, with an empty site beside it, has sometimes just swung aside by about 1 Å, with its bonds whole. A small v is a vacancy.", "notes_with_values_in_HSE06_unless_they_name_another_method": ["Some of these results are doubtful; see the notes after them."], "band_gap_eV": {"HSE06": 3.02, "DD-r²SCAN": 4.08, "HISS": 4.04, "r²SCAN": 1.79}, "level_above_valence_band_eV": {"HSE06": 2.45, "DD-r²SCAN": 2.91, "HISS": 3.11, "r²SCAN": 1.25}, "distance_between_the_minima_u½Å": {"HSE06": 4.23, "DD-r²SCAN": 4.2, "HISS": 4.27, "r²SCAN": 4.34}, "longest_move_of_an_atom_Å": {"HSE06": 0.32, "DD-r²SCAN": 0.32, "HISS": 0.32, "r²SCAN": 0.33}, "part_of_each_relaxation_energy_from_ions_beyond_the_cell_eV": 0.26, "states": [{"charge": 1, "net_spin_μB": 0, "structure_in_HSE06": "One Hf lies on a 6-fold site of In, with 7 O at 2.08 to 2.15 Å. One O lies 0.80 Å from a 4-fold site of O, with 1 O at 1.45 Å, 1 Hf at 2.15 Å, 1 In at 2.16 Å and 1 Zn at 2.20 Å. Those two atoms are 2.15 Å apart. Of the host's other atoms, these have drawn apart: In–O from 2.17 to 3.13 Å.", "relaxation_energy_eV": {"HSE06": 2.63, "DD-r²SCAN": 2.78, "HISS": 3.1, "r²SCAN": 1.87}, "phonon_energy_meV": {"HSE06": 52, "DD-r²SCAN": 52, "HISS": 55, "r²SCAN": 46}, "Huang_Rhys_factor": {"HSE06": 50.0, "DD-r²SCAN": 52.0, "HISS": 56.0, "r²SCAN": 39.0}}, {"charge": 0, "net_spin_μB": 1, "structure_in_HSE06": "One O lies between the sites, with 4 O at 2.02 to 2.62 Å, 1 Zn at 2.07 Å, 1 Hf at 2.08 Å and 1 In at 2.08 Å. One O lies between the sites, with 4 O at 2.02 to 2.63 Å, 1 Hf at 2.08 Å, 1 In at 2.08 Å and 1 Zn at 2.08 Å. One Hf lies on a 6-fold site of In, with 7 O at 2.08 to 2.19 Å. A 4-fold site of O is empty, 1.13 Å from the O, 1.12 Å from the O and 2.00 Å from the Hf.", "relaxation_is_a_rough_one_from_an_extended_curve_in": "HSE06, DD-r²SCAN, HISS and r²SCAN", "relaxation_energy_eV": {"HSE06": 3.28, "DD-r²SCAN": 3.43, "HISS": 3.68, "r²SCAN": 2.74}, "phonon_energy_meV": {"HSE06": 34, "DD-r²SCAN": 35, "HISS": 35, "r²SCAN": 31}, "Huang_Rhys_factor": {"HSE06": 93.0, "DD-r²SCAN": 95.0, "HISS": 100.0, "r²SCAN": 85.0}}], "electron_capture": {"reaction": "Hf_In–O_i(+1) + e⁻ → Hf_In–O_i(0)", "centre": "attractive", "energy_released_eV": {"HSE06": 0.57, "DD-r²SCAN": 1.17, "HISS": 0.94, "r²SCAN": 0.54}, "barrier_rests_on_an_extended_curve_in": "HSE06, DD-r²SCAN, HISS and r²SCAN", "barrier_on_the_curves_eV": {"HSE06": "0.4 to 0.7, by where the extension begins", "DD-r²SCAN": "0.2 to 0.5, by where the extension begins", "HISS": "0.4 to 0.6, by where the extension begins", "r²SCAN": "0.3 to 0.5, by where the extension begins"}, "Marcus's_barrier_eV": {"HSE06": 0.48, "DD-r²SCAN": 0.3, "HISS": 0.44, "r²SCAN": 0.34}, "absorbed_light_that_frees_the_carrier_eV": {"DD-r²SCAN": 3.95, "HISS": 4.04}, "no_cross_section": "The curves give none."}, "hole_capture": {"reaction": "Hf_In–O_i(0) + h⁺ → Hf_In–O_i(+1)", "centre": "neutral", "energy_released_eV": {"HSE06": 2.45, "DD-r²SCAN": 2.91, "HISS": 3.11, "r²SCAN": 1.25}, "barrier_on_the_curves_eV": {"HSE06": 0.01, "DD-r²SCAN": 0.0, "HISS": 0.0}, "Marcus's_barrier_eV": {"HSE06": 0.02, "DD-r²SCAN": 0.0, "HISS": 0.01, "r²SCAN": 0.12}, "emitted_light_eV": {"DD-r²SCAN": 0.13}, "no_cross_section": "No usable electron–phonon coupling was obtained."}, "agreement_between_methods": {"the_level_lies": {"in the gap's upper half": "HSE06, DD-r²SCAN, HISS and r²SCAN"}, "the_electron's_capture_is": {"not inverted": "HSE06, DD-r²SCAN, HISS and r²SCAN"}, "the_hole's_capture_is": {"not inverted": "HSE06 and r²SCAN", "inverted": "DD-r²SCAN and HISS"}, "range_of_λ_among_the_hybrids_as_percent_of_its_mean": 14}, "atoms_in_HSE06": {"orbital_that_takes_the_carrier": "By Löwdin's projections at x = 0.5 and one k-point, which can make like atoms differ, it has 43% on O1 (mostly p) and 43% on O2 (mostly p), and 2% on the half of the atoms that is furthest from the defect.", "bonds_and_near_distances_that_change_most_Å_from_+1_to_0": ["O1–O2 1.447 → 2.024", "Zn1–O12 2.098 → 2.257", "Zn1–O1 2.196 → 2.070", "Zn1–O2 2.202 → 2.076", "O3–Hf1 2.079 → 2.188", "Zn2–O13 2.334 → 2.414"], "columns": "atom | place at x = 0, in Å from the defect's middle | move to x = 1, in Å | moments at x = 0 and 1, in μB | Bader charges likewise", "nearest_atoms": ["Hf1 | 0.53 0.72 0.59 | -0.07 -0.04 -0.14 | 0.00 -0.01 | 2.77 2.76", "O1 | -0.53 -0.72 -0.59 | 0.25 -0.19 -0.08 | 0.00 0.46 | -0.72 -1.03", "O2 | -1.25 0.53 -0.59 | -0.04 0.31 -0.08 | 0.00 0.46 | -0.72 -1.03", "O3 | 2.09 1.63 1.63 | -0.02 -0.01 -0.04 | 0.00 0.00 | -1.35 -1.35", "O4 | 2.17 -0.17 -0.46 | 0.05 0.01 -0.02 | 0.00 0.00 | -1.36 -1.36", "O5 | 0.58 2.59 -0.46 | 0.04 0.04 -0.02 | 0.00 0.00 | -1.36 -1.36", "O6 | -1.03 1.63 1.77 | 0.01 0.01 -0.01 | 0.00 0.00 | -1.36 -1.36", "O7 | 0.53 -1.08 1.77 | 0.01 0.00 -0.01 | 0.00 0.00 | -1.36 -1.36", "In1 | -1.14 -2.28 0.77 | 0.03 0.01 -0.10 | 0.00 0.00 | 1.98 1.97", "Zn1 | -1.14 -0.24 -2.65 | 0.00 0.00 0.21 | 0.00 0.00 | 1.39 1.39", "O8 | 0.54 -3.12 -0.32 | 0.07 -0.11 -0.01 | 0.00 0.03 | -1.30 -1.29", "O9 | -1.22 -2.21 -2.81 | -0.02 -0.02 -0.01 | 0.00 0.00 | -1.33 -1.33", "O10 | 0.59 0.76 -2.65 | 0.04 0.03 -0.02 | 0.00 0.00 | -1.34 -1.34", "Zn2 | 2.19 1.69 3.65 | -0.01 -0.01 -0.06 | 0.00 0.00 | 1.36 1.35", "O11 | -2.80 2.66 -0.31 | -0.06 0.11 -0.01 | 0.00 0.03 | -1.30 -1.29", "O12 | -1.22 -0.29 -4.74 | 0.01 0.00 0.05 | 0.00 0.00 | -1.34 -1.34", "O13 | 2.27 1.73 5.98 | 0.00 -0.01 0.02 | 0.00 0.00 | -1.34 -1.34"]}, "curves_in_HSE06": {"columns": "x | Q in u½Å | the cell's energy in eV above its own minimum, of Hf_In–O_i(+1) | of Hf_In–O_i(0). Brackets mark a point that the curve leaves out, as one charge's electrons are changing their state there or before it, and a dash one that wasn't obtained.", "points": ["-0.53 | -2.24 | 2.660 | (3.840)", "-0.42 | -1.76 | 1.448 | (2.632)", "-0.29 | -1.24 | 0.634 | (1.822)", "-0.19 | -0.79 | 0.232 | (1.423)", "0.00 | 0.00 | 0.000 | (1.194)", "0.25 | 1.06 | 0.277 | (1.445)", "0.50 | 2.11 | 0.900 | 0.769", "0.75 | 3.17 | 1.645 | 0.170", "1.00 | 4.23 | 2.366 | 0.000", "1.22 | 5.16 | 2.916 | 0.105", "1.54 | 6.50 | (3.586) | 0.547", "1.90 | 8.03 | (4.345) | 1.350", "2.32 | 9.80 | – | 2.590"]}, "host_crystal": {"primitive_cell_Å": ["6.6346 0.0248 0.0275", "-1.6479 2.8543 0.0000", "1.6985 0.9806 8.6074"], "supercell_matrix": [[-2, -3, 1], [0, 3, -1], [-1, -3, -1]], "nearest_image_Å": 13.2, "means_over_directions_in_r²SCAN": {"optical_permittivity": 4.05, "static_permittivity": 11.9, "mean_longitudinal_optical_phonon_meV": 70}, "masses_of_one_band_and_valley_in_HSE06": {"electron": {"density_of_states": 0.25, "harmonic_mean": 0.25}, "hole": {"density_of_states": 2.1, "harmonic_mean": 1.7}}}, "notes_on_the_results": {"notes_with_values_in_HSE06_unless_they_name_another_method": ["This Hf_In–O_i(+1) lies 0.20 eV above the lowest that was found at that charge, which lies on site 1 of In's 2 kinds (6 O at a mean 2.19 Å in the crystal). The level between the two charges' lowest states, which needs a change of site, is at 2.65 eV from the valence band's edge.", "At the other charge's structure Hf_In–O_i(+1) has a lower electronic state than the one whose values are given: by 0.09 eV in HSE06 (net spin 0 μB), 0.28 eV in DD-r²SCAN (net spin 0 μB), 0.32 eV in HISS (net spin 0 μB) and 0.16 eV in r²SCAN (net spin 0 μB).", "Hf_In–O_i(0) is never the lowest charge (a negative U), by at least 0.17 eV: +1 and -1 are equal at 2.48 eV from the valence band's edge, though their lowest states and its own aren't all on one kind of site."]}, "run_times": ["HSE06 relaxation and search for lower electronic states in our DFT code, 4 runs (169 atoms): 24 to 41 s each on one H100.", "HSE06 in our DFT code: both charges' relaxations, the points of both curves, and the searches for lower electronic states (169 atoms): 319 s on one H100.", "HSE06 relaxation of the perfect supercell, and band edges in the primitive cell, in our DFT code (168 atoms): 20 s on one H200.", "HSE06 electron–phonon couplings with the band edges in our DFT code (169 atoms): 109 s on one H100.", "DD-r²SCAN in our DFT code: both charges' relaxations, the points of both curves, and the searches for lower electronic states (169 atoms): 306 s on one H100.", "DD-r²SCAN relaxation of the perfect supercell, and band edges in the primitive cell, in our DFT code (168 atoms): 27 s on one H200.", "HISS in our DFT code: both charges' relaxations, the points of both curves, and the searches for lower electronic states (169 atoms): 307 s on one H100.", "HISS relaxation of the perfect supercell, and band edges in the primitive cell, in our DFT code (168 atoms): 41 s on one H200.", "r²SCAN in our DFT code: both charges' relaxations, the points of both curves, and the searches for lower electronic states (169 atoms): 1,428 s on 32 vCPUs (AMD EPYC 9755).", "r²SCAN relaxation of the perfect supercell, and band edges in the primitive cell, in our DFT code (168 atoms): 18 s on 32 vCPUs (AMD EPYC)."]}